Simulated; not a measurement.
{"formula": "Ca4SiN4", "space_group": "P-1", "property": "orbital make-up of the electronic states", "method": {"name": "r²SCAN, with Löwdin's projections of the states", "program": "our DFT code", "known_error": "In our tests on 61 crystals, our DFT code and VASP agreed within 0.05 eV on a centre and 1 point on a share nine times in ten, but another choice of orbitals often changes a share by 10 to 60% of itself, and typically moves a centre by 0.1 eV, or by 0.3 for an early metal's d and 0.7 for a metal's p."}, "notes": ["Our DFT code projects the states on free atoms' orbitals, made orthogonal by Löwdin's method, and our own script averages over energy, so counts and shares are approximate.", "A shell's centre is the mean energy of the middle 80% of its filled states, over all its element's atoms, and its marks are the means around their 10% and 90% points. Its count includes its share of the bonds, so a formally empty shell has one too.", "What a shell has below the lowest energy that is counted, as in the 2s bands of N, O and F, is left out, so its count can be short.", "Energies are from the valence-band top, and states are counted down to −12 eV. A shell may have gaps between its marks, so its centre is a mean and needn't be a level. Weight in a distant band can pull a mark far out, and the centre too.", "The shares of the highest filled and the lowest empty state are means over any states that are degenerate with them. Those within 0.3 eV can differ, since a flatter band nearby can outweigh that state.", "The empty d shell of Ca is projected on for the shares, and not for the counts.", "The d shell of Ca is wide enough to take in part of the neighbours' states, so its weight in the filled states can be too high.", "The remaining notes are on the crystal's structure and ground state.", "The gap in r²SCAN is typically 20 to 30% too narrow, by our tests."], "caution": "Some of these results are doubtful; see the notes after them.", "structure": {"cell": {"a": 5.852, "b": 6.066, "c": 8.232, "alpha": 73.91, "beta": 82.59, "gamma": 68.07}, "sites": [["Ca", "2i", 0.2181, 0.4426, 0.3502], ["Ca", "2i", 0.2301, 0.9552, 0.1208], ["Ca", "2i", 0.2706, 0.7888, 0.5423], ["Ca", "2i", 0.2738, 0.4941, 0.9393], ["Si", "2i", 0.2627, 0.1552, 0.7448], ["N", "2i", 0.0312, 0.2851, 0.893], ["N", "2i", 0.08, 0.1835, 0.5802], ["N", "2i", 0.447, 0.3426, 0.6844], ["N", "2i", 0.4513, 0.8418, 0.8366]], "relaxed_in": "r²SCAN", "starting_structure": "a calculated one from the Open Quantum Materials Database"}, "values": {"filled_shells": {"Si 3p": {"electrons_per_atom": 1.1, "centre_eV": -3.3, "lower_mark_eV": -3.6, "upper_mark_eV": -2.8}, "N 2p": {"electrons_per_atom": 4.7, "centre_eV": -1.67, "lower_mark_eV": -3.9, "upper_mark_eV": -0.4}}, "shares_within_0.3_eV_of_the_valence_band_top_percent": {"N 2p": 84, "Ca 3d": 12, "the rest": 4}, "shares_within_0.3_eV_of_the_conduction_band_bottom_percent": {"Ca 3d": 43, "N 2p": 7, "Si 3p": 1, "the rest": 48}, "shares_of_the_highest_filled_state_percent": {"N 2p": 88, "Ca 3d": 8, "the rest": 3}, "shares_of_the_lowest_empty_state_percent": {"Ca 3d": 37, "N 2p": 2, "Si 3p": 1, "the rest": 60}}, "ground_state": {"method": "r²SCAN", "program": "our DFT code", "energy_above_hull_meV_per_atom": 20, "magnetic_order": "none"}, "notes_on_the_results": {"notes": ["The rest of the states lies in shells that aren't named, such as most elements' outer s, or in no orbital, as between the atoms. At the conduction-band bottom it is so large that the named shells are a poor description. Most metals' empty p shells aren't projected on, so their neighbours' counts and shares take in part of that weight.", "The remaining notes are on the crystal's structure and ground state.", "The crystal lies 20 meV per atom above another structure of this formula, a measured one (COD 4334785) in space group P2_1/c."]}, "run_times": {"this_property": ["Our DFT code, r²SCAN single point with density of states, 2 runs (18 atoms, 100 k-points, 700-point k-mesh for the density of states): 41 to 50 s each on 16 vCPUs (AMD EPYC).", "Of these, the runs added for the analysis of the shells (methods run: r²SCAN) used 13 vCPU-minutes.", "Of these, the runs added for the analysis of the band edges (methods run: r²SCAN) used 11 vCPU-minutes.", "A calculation may also rest on runs that weren't added for it."]}}